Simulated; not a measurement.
{"formula": "CaY2Ge2", "space_group": "P4/mbm", "property": "band gap", "method": {"name": "HSE06, without phonons or spin–orbit coupling", "program": "dft", "known_error": "In our tests HSE06 closed several narrow gaps, of up to 0.3 eV, and an optical one of 0.75 eV. A zero can also be false where the real crystal has a lower symmetry."}, "structure": {"cell": {"a": 7.576, "c": 4.309}, "sites": [["Ca", "2a", 0, 0, 0], ["Y", "4h", 0.1765, 0.6765, 0.5], ["Ge", "4g", 0.3814, 0.8814, 0]], "relaxed_in": "r²SCAN", "starting_structure": "a guess, made by putting other elements into another crystal's structure, and relaxing or resizing it with learned potentials"}, "values": {"band_gap_eV": 0.0}, "ground_state": {"method": "r²SCAN", "program": "dft", "energy_above_hull_meV_per_atom": 88, "band_gap_eV": 0.0, "magnetic_order": "none"}, "run_times": {"this_property": ["HSE06 single point with band energies (10 atoms, 64 k-points, bands at 5 k-points): 24 s on 16 vCPUs (AMD EPYC)."]}}